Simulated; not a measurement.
{"formula": "BaLaNiSe3", "space_group": "Cmcm", "property": "altermagnetism and spin splitting", "method": {"name": "r²SCAN+rVV10", "program": "dft", "known_error": "Its classing of a given order agreed with a second analysis for all 137 antiferromagnets in our tests, so it is as sure as the calculated order and structure."}, "notes": ["In the calculated order, spins are opposed in all of the Ni–Ni pairs at 4.31 Å and in none at 5.73 Å. The real crystal's pattern can be another.", "The remaining notes are on the crystal's structure and ground state.", "A non-collinear magnetic order, of which none was calculated, may be lower.", "r²SCAN's large moments can open a gap in a chalcogenide or pnictide of Fe, Co or Ni that is really a metal, as FeSe is, though a real gap may also be over twice as wide.", "r²SCAN+rVV10 can choose the wrong magnetic order, or give one to a crystal that really has none."], "caution": "The crystal's structure or ground state is in some doubt; see the notes after the results.", "values": {"is_altermagnet": false, "largest_spin_moment_within_a_sphere_μB": 0.87}, "structure": {"cell": {"a": 4.309, "b": 13.432, "c": 11.303}, "sites": [["Ba", "4c", 0, 0.257, 0.25], ["La", "4a", 0, 0, 0], ["Ni", "4c", 0, 0.5351, 0.25], ["Se", "4c", 0, 0.9408, 0.25], ["Se", "8f", 0, 0.3587, 0.5739]], "relaxed_in": "r²SCAN+rVV10", "starting_structure": "a calculated one from the Alexandria database"}, "ground_state": {"method": "r²SCAN+rVV10", "program": "dft", "energy_above_hull_meV_per_atom": 73, "magnetic_order": "antiferromagnetic"}, "notes_on_the_results": {"notes": ["It isn't an altermagnet, since a translation takes one spin's atoms to the other's, which makes the two spins' bands the same at every k-point. None of the orders that were searched is one.", "The remaining notes are on the crystal's structure and ground state.", "Against the structure on which the magnetic orders were first compared, the lowest one's relaxation strains the crystal by up to 2.7% and shifts atoms by up to 0.13 Å."]}}